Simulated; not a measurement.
{"formula": "MnFe4SiB2", "space_group": "I4/mcm", "property": "magnetic moments under pressure", "method": {"name": "r²SCAN, from cells of slightly less and more volume with the shape and atoms relaxed, at 0 K", "program": "dft", "known_error": "In our tests of r²SCAN on three strongly magnetic metals, the net moment's fall with pressure was within 12% of the measured one in two of them, but three times too small in YFe₂, and in 29 crystals whose d ln m/d ln V was 1 or more, another meta-GGA found no magnetic order in half, and typically differed by a factor of two in the rest."}, "notes": ["The remaining notes are on the crystal's structure and ground state.", "r²SCAN puts the magnetic metals Cr, Fe and Co too low in energy beside many of their compounds, so one that has been made can seem unstable, most of all where that element is among its competing phases.", "r²SCAN can give a metal moments that are too large, or that the real one lacks, and can choose the wrong order."], "structure": {"cell": {"a": 5.557, "c": 10.23}, "sites": [["Mn", "4c", 0, 0, 0], ["Fe", "16l", 0.167, 0.667, 0.1393], ["Si", "4a", 0, 0, 0.25], ["B", "8h", 0.3805, 0.8805, 0]], "relaxed_in": "r²SCAN", "starting_structure": "a calculated one from the Materials Project"}, "values": {"log_moment_slope_with_log_volume": 1.07, "hydrostatic_bulk_modulus_GPa": 206}, "ground_state": {"method": "r²SCAN", "program": "dft", "energy_above_hull_meV_per_atom": 31, "magnetic_order": "ferromagnetic"}, "notes_on_the_results": {"notes": ["With 2% less and more volume (steps of 0.02 in ln V), and the shape and atoms relaxed, in the same magnetic order, the pressure changes by +4.35 and −3.91 GPa, which is a bulk modulus of 206 GPa. Each 1% of volume changes a by 0.34% and c by 0.33%.", "The integral of the spin density's size, which is 1.60 μB per atom, changes by −2.11% when squeezed and by +2.17% when stretched, so d ln m/d ln V is 1.07. The net moment changes by −0.212 and +0.219 μB per formula unit."]}, "run_times": {"this_property": ["r²SCAN relaxation in a fixed cell, 5 runs (16 atoms, 600 k-points, spin-polarised): from 22 s (2 steps) to 34 s (4 steps) on 16 vCPUs (AMD EPYC), summing to 2.4 min."]}}